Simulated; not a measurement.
{"series": "Ions by the loss of I from InIX, in the gas", "what_changes": "the ligand X", "about": "These values are gathered from the members' own records, and the series may have further members that aren't given here. A pair of members is compared in the methods that have both. The methods disagree on it if two put it in opposite orders, each by more than any stated margin, and it's otherwise too close to tell if one is within that margin. Signs are counted likewise. A percentage is null where the mean size is within the margin. Agreement between methods doesn't show that they're right.", "quantities": [{"quantity": "the threshold at 0 K of dissociative attachment, with the electron on what is lost, in eV", "methods_and_checks": ["A threshold is the least energy that an electron has to bring for the parts at rest, with no barrier or resonance calculated, and a negative one means that the step gives out energy. Single points in PySCF, in a triple-zeta basis with diffuse functions (quadruple zeta for CCSD(T)), on ωB97X-D3(BJ) structures, with a shared spin–orbit shift and, unless the value is vertical, zero-point energy. A member may never have been made. Each ion has the lowest form that any start reached. Other isomers weren't searched for, and may lie lower. Thresholds of attachment aren't checked against measurements."], "members": [{"member": "e⁻ + InHI → InH + I⁻ (X = H)", "ωB97M-V": -1.39, "PBE0-D3(BJ)": -1.23, "r²SCAN-D4": -1.16, "B2GP-PLYP-D3(BJ)": -1.26, "CCSD(T)": -1.44}, {"member": "e⁻ + InMeI → InMe + I⁻ (X = Me)", "ωB97M-V": -1.34, "PBE0-D3(BJ)": -1.18, "r²SCAN-D4": -1.12, "B2GP-PLYP-D3(BJ)": -1.22, "CCSD(T)": -1.39}, {"member": "e⁻ + InFI → InF + I⁻ (X = F)", "ωB97M-V": -2.26, "PBE0-D3(BJ)": -2.11, "r²SCAN-D4": -2.06, "B2GP-PLYP-D3(BJ)": -2.17, "CCSD(T)": -2.32}, {"member": "e⁻ + InClI → InCl + I⁻ (X = Cl)", "ωB97M-V": -2.15, "PBE0-D3(BJ)": -2.0, "r²SCAN-D4": -1.97, "B2GP-PLYP-D3(BJ)": -2.07, "CCSD(T)": -2.21}, {"member": "e⁻ + InBrI → InBr + I⁻ (X = Br)", "ωB97M-V": -2.1, "PBE0-D3(BJ)": -1.95, "r²SCAN-D4": -1.91, "B2GP-PLYP-D3(BJ)": -2.02, "CCSD(T)": -2.15}, {"member": "e⁻ + InI2 → InI + I⁻ (X = I)", "ωB97M-V": -1.99, "PBE0-D3(BJ)": -1.85, "r²SCAN-D4": -1.82, "B2GP-PLYP-D3(BJ)": -1.92, "CCSD(T)": -2.04}], "agreement": {"margin": 0.05, "all methods": {"on_each_member's_sign": {"agree": 6, "disagree": 0}, "on_each_pair's_order": {"agree": 13, "disagree": 0, "too_close_to_tell": 2}}, "PBE0-D3(BJ) against ωB97M-V": {"on_each_member's_sign": {"agree": 6, "disagree": 0}, "on_each_pair's_order": {"agree": 13, "disagree": 0, "too_close_to_tell": 2}, "mean_difference": 0.152, "mean_absolute_difference_as_percent_of_the_mean_size": 8.1, "mean_absolute_difference_in_changes_between_members_as_percent_of_their_mean_size": 1.9}, "r²SCAN-D4 against ωB97M-V": {"on_each_member's_sign": {"agree": 6, "disagree": 0}, "on_each_pair's_order": {"agree": 13, "disagree": 0, "too_close_to_tell": 2}, "mean_difference": 0.198, "mean_absolute_difference_as_percent_of_the_mean_size": 10.6, "mean_absolute_difference_in_changes_between_members_as_percent_of_their_mean_size": 6.2}, "B2GP-PLYP-D3(BJ) against ωB97M-V": {"on_each_member's_sign": {"agree": 6, "disagree": 0}, "on_each_pair's_order": {"agree": 13, "disagree": 0, "too_close_to_tell": 2}, "mean_difference": 0.095, "mean_absolute_difference_as_percent_of_the_mean_size": 5.1, "mean_absolute_difference_in_changes_between_members_as_percent_of_their_mean_size": 6.2}, "CCSD(T) against ωB97M-V": {"on_each_member's_sign": {"agree": 6, "disagree": 0}, "on_each_pair's_order": {"agree": 13, "disagree": 0, "too_close_to_tell": 2}, "mean_difference": -0.0533, "mean_absolute_difference_as_percent_of_the_mean_size": 2.8, "mean_absolute_difference_in_changes_between_members_as_percent_of_their_mean_size": 1.1}}}, {"quantity": "the threshold at 0 K of dissociative ionisation, in eV", "methods_and_checks": ["A threshold is the least energy that an electron has to bring for the parts at rest, with no barrier or resonance calculated, and a negative one means that the step gives out energy. Single points in PySCF, in a triple-zeta basis with diffuse functions (quadruple zeta for CCSD(T)), on ωB97X-D3(BJ) structures, with a shared spin–orbit shift and, unless the value is vertical, zero-point energy. A member may never have been made. Each ion has the lowest form that any start reached. Other isomers weren't searched for, and may lie lower. The check that follows covers only the members that are marked as within it. On 16 measured thresholds of dissociative ionisation (of halomethanes, three hydrides and three carbonyls), ωB97M-V is off by a mean of 0.25 eV (2.1%), which passes the limit of 3% that was set beforehand, as do its trends."], "members": [{"member": "e⁻ + InHI → InH⁺ + I + 2 e⁻ (X = H)", "ωB97M-V": 9.56, "PBE0-D3(BJ)": 9.66, "r²SCAN-D4": 9.73, "B2GP-PLYP-D3(BJ)": 9.6, "CCSD(T)": 9.54}, {"member": "e⁻ + InMeI → InMe⁺ + I + 2 e⁻ (X = Me)", "ωB97M-V": 8.99, "PBE0-D3(BJ)": 9.08, "r²SCAN-D4": 9.14, "B2GP-PLYP-D3(BJ)": 9.01, "CCSD(T)": 8.97}, {"member": "e⁻ + InFI → InF⁺ + I + 2 e⁻ (X = F)", "ωB97M-V": 10.66, "PBE0-D3(BJ)": 10.77, "r²SCAN-D4": 10.82, "B2GP-PLYP-D3(BJ)": 10.8, "CCSD(T)": 10.7}, {"member": "e⁻ + InBrI → InBr⁺ + I + 2 e⁻ (X = Br)", "ωB97M-V": 10.04, "PBE0-D3(BJ)": 10.16, "r²SCAN-D4": 10.25, "B2GP-PLYP-D3(BJ)": 10.13, "CCSD(T)": 10.05}, {"member": "e⁻ + InI2 → InI⁺ + I + 2 e⁻ (X = I)", "ωB97M-V": 9.68, "PBE0-D3(BJ)": 9.82, "r²SCAN-D4": 9.9, "B2GP-PLYP-D3(BJ)": 9.74, "CCSD(T)": 9.67}], "agreement": {"margin": 0.05, "all methods": {"on_each_member's_sign": {"agree": 5, "disagree": 0}, "on_each_pair's_order": {"agree": 10, "disagree": 0}}, "PBE0-D3(BJ) against ωB97M-V": {"on_each_member's_sign": {"agree": 5, "disagree": 0}, "on_each_pair's_order": {"agree": 10, "disagree": 0}, "mean_difference": 0.112, "mean_absolute_difference_as_percent_of_the_mean_size": 1.1, "mean_absolute_difference_in_changes_between_members_as_percent_of_their_mean_size": 3.1}, "r²SCAN-D4 against ωB97M-V": {"on_each_member's_sign": {"agree": 5, "disagree": 0}, "on_each_pair's_order": {"agree": 10, "disagree": 0}, "mean_difference": 0.182, "mean_absolute_difference_as_percent_of_the_mean_size": 1.9, "mean_absolute_difference_in_changes_between_members_as_percent_of_their_mean_size": 5.0}, "B2GP-PLYP-D3(BJ) against ωB97M-V": {"on_each_member's_sign": {"agree": 5, "disagree": 0}, "on_each_pair's_order": {"agree": 10, "disagree": 0}, "mean_difference": 0.07, "mean_absolute_difference_as_percent_of_the_mean_size": 0.7, "mean_absolute_difference_in_changes_between_members_as_percent_of_their_mean_size": 7.6}, "CCSD(T) against ωB97M-V": {"on_each_member's_sign": {"agree": 5, "disagree": 0}, "on_each_pair's_order": {"agree": 10, "disagree": 0}, "mean_difference": 0.0, "mean_absolute_difference_as_percent_of_the_mean_size": 0.2, "mean_absolute_difference_in_changes_between_members_as_percent_of_their_mean_size": 3.9}}}, {"quantity": "the threshold at 0 K of dissociative attachment, with the electron on what remains, in eV", "methods_and_checks": ["A threshold is the least energy that an electron has to bring for the parts at rest, with no barrier or resonance calculated, and a negative one means that the step gives out energy. Single points in PySCF, in a triple-zeta basis with diffuse functions (quadruple zeta for CCSD(T)), on ωB97X-D3(BJ) structures, with a shared spin–orbit shift and, unless the value is vertical, zero-point energy. A member may never have been made. Each ion has the lowest form that any start reached. Other isomers weren't searched for, and may lie lower. Thresholds of attachment aren't checked against measurements."], "members": [{"member": "e⁻ + InHI → InH⁻ + I (X = H)", "ωB97M-V": 1.28, "PBE0-D3(BJ)": 1.37, "r²SCAN-D4": 1.39, "B2GP-PLYP-D3(BJ)": 1.41, "CCSD(T)": 1.21}, {"member": "e⁻ + InMeI → InMe⁻ + I (X = Me)", "ωB97M-V": 1.48, "PBE0-D3(BJ)": 1.57, "r²SCAN-D4": 1.59, "B2GP-PLYP-D3(BJ)": 1.59, "CCSD(T)": 1.4}, {"member": "e⁻ + InFI → InF⁻ + I (X = F)", "ωB97M-V": 0.47, "PBE0-D3(BJ)": 0.57, "r²SCAN-D4": 0.6, "B2GP-PLYP-D3(BJ)": 0.57, "CCSD(T)": 0.42}, {"member": "e⁻ + InBrI → InBr⁻ + I (X = Br)", "ωB97M-V": 0.29, "PBE0-D3(BJ)": 0.42, "r²SCAN-D4": 0.44, "B2GP-PLYP-D3(BJ)": 0.4, "CCSD(T)": 0.25}, {"member": "e⁻ + InI2 → InI⁻ + I (X = I)", "ωB97M-V": 0.25, "PBE0-D3(BJ)": 0.39, "r²SCAN-D4": 0.41, "B2GP-PLYP-D3(BJ)": 0.37, "CCSD(T)": 0.22}], "agreement": {"margin": 0.05, "all methods": {"on_each_member's_sign": {"agree": 5, "disagree": 0}, "on_each_pair's_order": {"agree": 9, "disagree": 0, "too_close_to_tell": 1}}, "PBE0-D3(BJ) against ωB97M-V": {"on_each_member's_sign": {"agree": 5, "disagree": 0}, "on_each_pair's_order": {"agree": 9, "disagree": 0, "too_close_to_tell": 1}, "mean_difference": 0.11, "mean_absolute_difference_as_percent_of_the_mean_size": 14.6, "mean_absolute_difference_in_changes_between_members_as_percent_of_their_mean_size": 4.1}, "r²SCAN-D4 against ωB97M-V": {"on_each_member's_sign": {"agree": 5, "disagree": 0}, "on_each_pair's_order": {"agree": 9, "disagree": 0, "too_close_to_tell": 1}, "mean_difference": 0.132, "mean_absolute_difference_as_percent_of_the_mean_size": 17.5, "mean_absolute_difference_in_changes_between_members_as_percent_of_their_mean_size": 4.1}, "B2GP-PLYP-D3(BJ) against ωB97M-V": {"on_each_member's_sign": {"agree": 5, "disagree": 0}, "on_each_pair's_order": {"agree": 9, "disagree": 0, "too_close_to_tell": 1}, "mean_difference": 0.114, "mean_absolute_difference_as_percent_of_the_mean_size": 15.1, "mean_absolute_difference_in_changes_between_members_as_percent_of_their_mean_size": 2.0}, "CCSD(T) against ωB97M-V": {"on_each_member's_sign": {"agree": 5, "disagree": 0}, "on_each_pair's_order": {"agree": 9, "disagree": 0, "too_close_to_tell": 1}, "mean_difference": -0.054, "mean_absolute_difference_as_percent_of_the_mean_size": 7.2, "mean_absolute_difference_in_changes_between_members_as_percent_of_their_mean_size": 3.8}}}]}